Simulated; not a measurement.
{"formula": "BaZnOS", "space_group": "Cmcm", "property": "the band gap in LAK, TASK, mTASK or HLE17, semilocal stand-ins for a hybrid", "method": {"name": "a meta-GGA made for gaps, starting from the crystal as relaxed in r²SCAN", "program": "VASP 6.6.1", "settings": {"functional": "TASK"}, "run_in": "TASK", "in_general": "Each meta-GGA is self-consistent on the ground state's structure and magnetic order, without spin–orbit coupling. In our tests against measured gaps, mean errors for s–p semiconductors and wide-gap insulators were: TASK +0.1 and −0.5 eV, mTASK +0.4 and +0.5, LAK −0.2 and −2.4, HLE17 −0.3 and −1.7, and r²SCAN −0.6 and −2.5. All were low for oxides with empty d shells, and TASK averaged −0.7 in oxides and fluorides. VASP gives the levels, and our own scripts find the band edges. Any check in GPAW calls Libxc through a wrapper of our own for LAK and HLE17, and makes some of its PAW files afresh."}, "structure": {"cell": {"a": 3.954, "b": 12.904, "c": 6.124}, "sites": [["Ba", "4c", 0, 0.3926, 0.25], ["Zn", "4c", 0, 0.0971, 0.25], ["O", "4a", 0, 0, 0], ["S", "4c", 0, 0.6918, 0.25]], "relaxed_in": "r²SCAN", "starting_structure": "a measured one from the Crystallography Open Database"}, "values": {"band_gap_in_TASK_in_eV": 3.54, "excess_of_the_least_direct_gap_over_the_band_gap_in_TASK_in_eV": 0.4}, "notes_on_the_results": {"notes": ["Band gap in TASK, by VASP, on the structure that r²SCAN gave: 3.54 eV, indirect, from Γ to the zone-boundary point k = (0, 1, 0). The least direct gap is 3.94 eV, at Γ. Here k is in the reciprocal axes of the conventional cell.", "Band gap in r²SCAN itself, by our DFT code in the ground state: 2.69 eV, indirect, from Γ to the zone-boundary point k = (0, 1, 0)."]}, "run_times": {"this_calculation": ["VASP, TASK ground state and band-edge search (8 atoms, 60 k-points): 1.9 min on 16 vCPUs (Intel Xeon)."]}}